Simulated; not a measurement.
{"formula": "NaTa2Si2O8(PO4)", "space_group": "Cc", "property": "orbital make-up of the electronic states", "method": {"name": "r²SCAN, with Löwdin's projections of the states", "program": "our DFT code", "known_error": "In our tests on 61 crystals, our DFT code and VASP agreed within 0.05 eV on a centre and 1 point on a share nine times in ten, but another choice of orbitals often changes a share by 10 to 60% of itself, and typically moves a centre by 0.1 eV, or by 0.3 for an early metal's d and 0.7 for a metal's p."}, "notes": ["Our DFT code projects the states on free atoms' orbitals, made orthogonal by Löwdin's method, and our own script averages over energy, so counts and shares are approximate.", "A shell's centre is the mean energy of the middle 80% of its filled states, over all its element's atoms, and its marks are the means around their 10% and 90% points. Its count includes its share of the bonds, so a formally empty shell has one too.", "What a shell has below the lowest energy that is counted, as in the 2s bands of N, O and F, is left out, so its count can be short.", "Energies are from the valence-band top, and states are counted down to −12 eV. A shell may have gaps between its marks, so its centre is a mean and needn't be a level. Weight in a distant band can pull a mark far out, and the centre too.", "The shares of the highest filled and the lowest empty state are means over any states that are degenerate with them. Those within 0.3 eV can differ, since a flatter band nearby can outweigh that state.", "The rest of the states lies in shells that aren't named, such as most elements' outer s, or in no orbital, as between the atoms. Most metals' empty p shells aren't projected on, so their neighbours' counts and shares take in part of that weight.", "These states are calculated without spin–orbit coupling, which would split Ta 5d.", "The remaining notes are on the crystal's structure and ground state.", "In a wide-gap oxide of Ti, V, Nb, Ta, Mo or W, the gap in r²SCAN is typically 0 to 15% below the measured edge of absorption, by our tests."], "structure": {"cell": {"a": 15.211, "b": 8.776, "c": 9.015, "beta": 124.67}, "sites": [["Na", "4a", 0.0041, 0.2476, 0.0001], ["Ta", "4a", 0.1394, 0.2489, 0.4282], ["Ta", "4a", 0.3548, 0.2561, 0.0717], ["Si", "4a", 0.1046, 0.1062, 0.7488], ["Si", "4a", 0.2475, 0.4613, 0.2495], ["P", "4a", 0.3913, 0.1063, 0.7506], ["O", "4a", 0.0066, 0.19, 0.7386], ["O", "4a", 0.0966, 0.0764, 0.2617], ["O", "4a", 0.1022, 0.1427, 0.5706], ["O", "4a", 0.1659, 0.3559, 0.2638], ["O", "4a", 0.1808, 0.4302, 0.5743], ["O", "4a", 0.2147, 0.1699, 0.925], ["O", "4a", 0.289, 0.169, 0.5807], ["O", "4a", 0.3196, 0.433, 0.928], ["O", "4a", 0.3301, 0.3532, 0.2374], ["O", "4a", 0.3951, 0.1426, 0.9196], ["O", "4a", 0.3989, 0.0662, 0.2378], ["O", "4a", 0.4858, 0.181, 0.7594]], "relaxed_in": "r²SCAN", "starting_structure": "a calculated one from the Materials Project"}, "values": {"filled_shells": {"Ta 5d": {"electrons_per_atom": 2.3, "centre_eV": -4.26, "lower_mark_eV": -7.1, "upper_mark_eV": -1.9}, "Si 3p": {"electrons_per_atom": 0.8, "centre_eV": -4.17, "lower_mark_eV": -5.8, "upper_mark_eV": -1.8}, "P 3p": {"electrons_per_atom": 1.0, "centre_eV": -5.53, "lower_mark_eV": -6.9, "upper_mark_eV": -2.6}, "O 2p": {"electrons_per_atom": 5.0, "centre_eV": -2.78, "lower_mark_eV": -6.2, "upper_mark_eV": -0.6}}, "shares_within_0.3_eV_of_the_valence_band_top_percent": {"O 2p": 98, "Ta 5d": 1, "the rest": 1}, "shares_within_0.3_eV_of_the_conduction_band_bottom_percent": {"Ta 5d": 71, "O 2p": 15, "Si 3p": 4, "P 3p": 2, "the rest": 7}, "shares_of_the_highest_filled_state_percent": {"O 2p": 99, "the rest": 1}, "shares_of_the_lowest_empty_state_percent": {"Ta 5d": 72, "O 2p": 14, "Si 3p": 4, "P 3p": 1, "the rest": 9}}, "ground_state": {"method": "r²SCAN", "program": "our DFT code", "energy_above_hull_meV_per_atom": 2, "magnetic_order": "none"}, "run_times": {"this_property": ["Our DFT code, r²SCAN single point with density of states (36 atoms, 4×4×4 k-mesh, 9×9×9 k-mesh for the density of states): 5.5 min on 16 vCPUs (Intel Xeon)."]}}